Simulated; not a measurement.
{"material": "amorphous SiO₂/largely crystalline HfO₂ with an oxide layer of 75% Dy and 25% Na", "family": "dipole layers between amorphous silica and largely crystalline hafnia", "design": {"dopant": "Na", "codopant": "Dy", "share": 75}, "added_cations_1e14_per_cm2": {"Dy": 5.44, "Na": 1.81}, "method": "Learned potentials made this structure. NEP89 quenched the two films, and PET-MAD relaxed them, and then, with every mass set to 25 u, melted the middle of the stack at 5000 K, held it at 3200 K for 4.5 ps, cooled it to 1400 K in 9 ps and then to 100 K, and relaxed it. r²SCAN in our DFT code at 500 eV (PAW, Γ point, dipole correction) then relaxed it for up to 12 steps, towards 0.12 eV/Å. Atoms tagged 0 stayed where the potentials put them, and those tagged 2 moved as one body. The undoped stacks' and crystalline oxides' values were calculated beforehand in our DFT code, with the same PAW files. A threshold shift is the vacuum step of a blank, which is the same stack with a layer of HfO₂, less this stack's. The learned potential is poor for open 4f shells, so it melted Y in place of Dy, and only the DFT relaxation tells the two apart. There Dy is trivalent, with its 4f electrons held in the core, so their levels are left out of the gap.", "check_against_measurements": "This method missed its check: for six elements, differences between mean shifts were 0.32 V off, where 0.25 was allowed and predicting no change gives 0.44. That supports a large change's direction, and not its size. The other quantities are unchecked. Measured with Dy alone, in other stacks: about −0.25 V from a 1 nm cap, of which an unknown share reached the interface (Van Elshocht et al., Journal of Vacuum Science and Technology B 27, 209, 2009). No measured shift was compared for Na.", "limits": "There is no silicon channel, gate metal or fixed charge, and the layer was put at the interface by hand. The potentials have no explicit long-range electrostatics. PET-MAD's energies favour large dipoles more than r²SCAN's do, so it probably exaggerates differences between layers. The slab's free faces can set its gap. The melt's height is fixed by an assumed volume for each oxide, which the added thickness mostly repeats.", "note": "This is one small glass. Its step scatters from glass to glass by 0.6 to 1.2 V, depending on the layer, so only the mean of many is a prediction. A state's shares are as our DFT code divides it among the atoms, and another division would give other shares.", "caution": "Some of these results are doubtful; see the notes after them.", "zero_of_the_shifts": "The blank only adds HfO₂ to HfO₂, which should shift nothing, yet its vacuum step lies 0.26 ± 0.05 V from that of the stack with no layer, for an unknown cause. So the zero of these shifts is unsure by about that much, and those from the blank were mostly more negative than the measured ones.", "threshold_shift_of_all_cells_V": {"mean": -0.84, "standard_error": 0.089, "cells": 127, "mean_from_the_stack_with_no_layer": -0.579}, "r2SCAN": {"vacuum_step_hafnia_less_silica_eV": -0.201, "slab_gap_eV": 4.379, "highest_filled_state_shares": {"O": 0.96, "Si": 0.0, "Hf": 0.04, "Na": 0.0, "Dy": 0.0}, "lowest_empty_state_shares": {"O": 0.66, "Si": 0.15, "Hf": 0.1, "Na": 0.03, "Dy": 0.06}, "threshold_shift_V": -0.945, "largest_force_left_eV_per_angstrom": 0.114, "dopants": {"Dy": {"effective_coordination_number": 5.7, "oxygen_bond_angstrom": 2.291, "share_of_its_oxygens_on_Si": 0.41, "share_of_its_oxygens_on_Hf": 0.66}, "Na": {"effective_coordination_number": 4.15, "oxygen_bond_angstrom": 2.398, "share_of_its_oxygens_on_Si": 1.0, "share_of_its_oxygens_on_Hf": 0.0}}, "Si_O_Si_bridges": 42, "oxygens_on_one_Si": 12, "O_O_bonds": 0}, "structure_from_the_learned_potentials": {"cell_angstrom": [10.5, 10.5, 29.0], "elements": "O O O O O O O O O Si O O Si Si O Si Si Si O O O O O O O Si O O O O O Si O O O O O O O O O O Si Si Si O Si O O O Si O O O Si Si O O Si Si Si O Si O Si Si O O Si O Si Si O Hf O O Hf Hf Hf O O Hf Hf O O O O Hf O O O O Hf Hf Hf Hf Hf O O O O Hf Hf O O O Hf O Hf O O O Hf Hf O O Hf O O Hf O Hf O O O Hf Hf O O O O O O Hf O O O O O O O O O O Na Dy Dy O O Dy O O O O O O Na Dy Dy O O Dy", "tags": "011011101101010001010010001001110010000111001101111111010001000001001111211122121221111211221111112221122222122211212222221212211111221222121111111111111111111111", "positions_angstrom": [[2.528, 2.356, 7.871], [3.656, 5.641, 13.073], [1.313, 9.738, 9.652], [9.384, 2.866, 5.598], [2.38, 7.647, 14.058], [1.11, 3.47, 12.845], [0.264, 8.861, 12.628], [5.701, 1.542, 8.256], [5.285, 1.712, 10.806], [2.375, 8.46, 9.713], [9.777, 0.232, 5.867], [2.065, 7.675, 11.087], [1.121, 2.605, 8.644], [10.093, 10.291, 12.416], [4.651, 5.591, 5.328], [5.046, 5.304, 8.482], [5.757, 1.38, 6.643], [10.175, 9.403, 9.742], [10.267, 6.33, 7.683], [8.899, 0.086, 13.473], [6.161, 8.542, 7.985], [0.676, 4.146, 8.488], [6.812, 9.249, 12.986], [8.3, 8.687, 6.316], [2.06, 7.514, 8.469], [2.782, 2.344, 6.252], [8.624, 8.129, 14.656], [6.246, 7.569, 5.542], [6.214, 5.723, 7.45], [9.455, 10.334, 10.875], [10.112, 7.876, 10.327], [0.528, 7.534, 11.697], [2.756, 3.814, 5.564], [6.211, 10.37, 6.169], [7.542, 2.744, 9.89], [10.495, 1.789, 7.803], [9.468, 9.701, 8.322], [2.093, 6.323, 6.159], [4.251, 1.66, 6.03], [3.886, 9.049, 9.498], [1.359, 2.28, 10.233], [6.277, 8.619, 10.56], [6.706, 8.83, 6.488], [8.045, 3.649, 6.184], [3.815, 7.224, 13.381], [7.648, 4.195, 12.198], [3.29, 5.213, 6.147], [6.979, 3.147, 14.639], [0.698, 0.973, 12.42], [4.849, 6.651, 9.378], [7.854, 9.479, 14.246], [5.392, 4.032, 9.384], [6.544, 6.614, 12.379], [9.566, 2.77, 11.468], [1.117, 7.121, 7.197], [8.382, 3.777, 10.836], [1.428, 1.684, 5.603], [7.371, 4.934, 5.356], [9.78, 4.975, 8.449], [0.653, 2.449, 11.723], [6.162, 5.963, 5.845], [6.855, 2.518, 6.208], [9.676, 9.382, 6.751], [8.59, 4.231, 7.624], [10.389, 1.69, 6.171], [5.315, 8.205, 9.323], [3.717, 4.89, 7.677], [0.492, 8.458, 6.506], [6.051, 8.086, 12.123], [9.137, 4.945, 9.955], [5.927, 2.5, 9.613], [1.789, 7.943, 15.607], [3.598, 9.183, 23.672], [3.343, 4.102, 17.347], [10.484, 0.416, 19.99], [6.999, 2.884, 19.846], [1.849, 2.783, 23.242], [1.85, 8.032, 23.239], [10.248, 3.517, 16.865], [7.101, 6.742, 23.608], [8.373, 2.977, 17.782], [3.598, 5.368, 22.141], [5.349, 8.031, 23.24], [9.533, 2.152, 15.672], [0.191, 2.665, 18.772], [5.559, 8.187, 17.756], [5.612, 2.998, 17.638], [0.103, 0.118, 22.141], [0.319, 7.958, 19.072], [8.672, 8.124, 17.546], [0.097, 3.933, 23.665], [5.348, 9.498, 21.852], [1.79, 1.562, 19.514], [5.277, 1.734, 19.415], [5.24, 6.949, 19.61], [5.086, 6.733, 16.337], [7.002, 4.34, 18.421], [6.967, 6.036, 15.731], [0.1, 6.744, 23.608], [3.6, 1.493, 23.614], [1.85, 4.247, 21.85], [8.922, 6.655, 15.968], [7.133, 9.454, 18.315], [8.851, 9.502, 21.848], [1.851, 1.52, 21.66], [8.852, 6.773, 21.654], [8.849, 2.781, 23.235], [0.1, 9.185, 23.666], [8.806, 1.695, 19.489], [7.096, 3.931, 23.661], [5.346, 1.519, 21.654], [7.1, 1.492, 23.605], [9.019, 6.873, 19.424], [1.876, 6.635, 19.552], [5.349, 6.77, 21.656], [7.212, 8.081, 19.738], [5.347, 2.782, 23.235], [8.848, 4.25, 21.847], [8.855, 1.522, 21.652], [0.099, 5.367, 22.14], [1.852, 6.769, 21.657], [7.099, 0.115, 22.139], [8.828, 5.521, 17.837], [3.599, 3.934, 23.668], [0.34, 6.194, 12.493], [7.098, 5.367, 22.14], [3.599, 0.116, 22.145], [0.077, 5.631, 20.063], [7.106, 0.323, 19.966], [9.669, 4.791, 15.227], [3.683, 5.625, 20.136], [3.68, 0.414, 19.984], [1.852, 9.496, 21.848], [8.85, 8.034, 23.236], [4.197, 5.005, 15.738], [3.599, 6.742, 23.612], [0.1, 1.492, 23.612], [5.347, 4.248, 21.845], [3.479, 8.034, 19.449], [7.1, 9.183, 23.665], [8.605, 0.382, 17.918], [2.193, 5.508, 17.987], [7.137, 5.601, 19.991], [1.056, 9.309, 15.921], [3.378, 0.822, 10.255], [7.18, 1.75, 16.292], [5.974, 5.035, 13.714], [7.179, 10.207, 15.5], [0.687, 6.734, 15.72], [0.0, 9.703, 17.756], [3.171, 7.846, 16.517], [5.564, 0.355, 17.906], [1.717, 3.502, 16.312], [3.39, 2.764, 18.966], [4.403, 8.228, 12.241], [5.295, 5.578, 18.09], [7.068, 0.35, 11.236], [3.673, 9.587, 17.992], [1.537, 5.257, 14.039], [1.88, 0.314, 18.02], [5.016, 7.34, 14.469], [8.963, 3.215, 13.842]]}, "structure_after_r2SCAN": {"cell_angstrom": [10.5, 10.5, 29.0], "elements": "O O O O O O O O O Si O O Si Si O Si Si Si O O O O O O O Si O O O O O Si O O O O O O O O O O Si Si Si O Si O O O Si O O O Si Si O O Si Si Si O Si O Si Si O O Si O Si Si O Hf O O Hf Hf Hf O O Hf Hf O O O O Hf O O O O Hf Hf Hf Hf Hf O O O O Hf Hf O O O Hf O Hf O O O Hf Hf O O Hf O O Hf O Hf O O O Hf Hf O O O O O O Hf O O O O O O O O O O Na Dy Dy O O Dy O O O O O O Na Dy Dy O O Dy", "tags": "011011101101010001010010001001110010000111001101111111010001000001001111211122121221111211221111112221122222122211212222221212211111221222121111111111111111111111", "positions_angstrom": [[2.528, 2.356, 7.871], [3.768, 5.706, 12.962], [1.35, 9.773, 9.588], [9.384, 2.866, 5.598], [2.52, 7.734, 13.932], [1.161, 3.584, 12.782], [0.353, 8.968, 12.605], [5.701, 1.542, 8.256], [5.326, 1.725, 10.813], [2.402, 8.491, 9.681], [9.777, 0.232, 5.867], [2.114, 7.742, 11.075], [1.121, 2.605, 8.644], [10.177, 10.392, 12.386], [4.651, 5.591, 5.328], [5.046, 5.304, 8.482], [5.757, 1.38, 6.643], [10.216, 9.442, 9.729], [10.267, 6.33, 7.683], [8.963, 0.229, 13.403], [6.161, 8.542, 7.985], [0.676, 4.146, 8.488], [6.88, 9.365, 12.936], [8.3, 8.687, 6.316], [2.06, 7.514, 8.469], [2.782, 2.344, 6.252], [8.768, 8.285, 14.512], [6.246, 7.569, 5.542], [6.214, 5.723, 7.45], [9.538, 10.418, 10.845], [10.152, 7.93, 10.342], [0.582, 7.612, 11.708], [2.756, 3.814, 5.564], [6.211, 10.37, 6.169], [7.575, 2.728, 9.843], [10.495, 1.789, 7.803], [9.468, 9.701, 8.322], [2.093, 6.323, 6.159], [4.251, 1.66, 6.03], [3.917, 9.064, 9.459], [1.419, 2.301, 10.215], [6.379, 8.671, 10.497], [6.706, 8.83, 6.488], [8.045, 3.649, 6.184], [3.931, 7.286, 13.241], [7.653, 4.213, 12.118], [3.29, 5.213, 6.147], [7.17, 3.331, 14.587], [0.78, 1.066, 12.403], [4.877, 6.653, 9.389], [7.948, 9.615, 14.171], [5.411, 4.024, 9.362], [6.728, 6.708, 12.315], [9.626, 2.828, 11.408], [1.117, 7.121, 7.197], [8.397, 3.781, 10.782], [1.428, 1.684, 5.603], [7.371, 4.934, 5.356], [9.78, 4.975, 8.449], [0.717, 2.529, 11.693], [6.162, 5.963, 5.845], [6.855, 2.518, 6.208], [9.676, 9.382, 6.751], [8.59, 4.231, 7.624], [10.389, 1.69, 6.171], [5.346, 8.214, 9.335], [3.717, 4.89, 7.677], [0.492, 8.458, 6.506], [6.183, 8.161, 12.071], [9.128, 4.982, 9.936], [5.948, 2.499, 9.603], [1.977, 8.135, 15.468], [3.862, 9.465, 23.475], [3.576, 4.346, 17.175], [10.747, 0.681, 19.788], [7.251, 3.164, 19.672], [2.113, 3.064, 23.044], [2.114, 8.313, 23.042], [10.471, 3.723, 16.695], [7.365, 7.024, 23.411], [8.613, 3.205, 17.614], [3.862, 5.649, 21.944], [5.614, 8.312, 23.043], [9.763, 2.346, 15.514], [0.466, 2.909, 18.561], [5.805, 8.414, 17.568], [5.87, 3.221, 17.472], [0.367, 0.399, 21.944], [0.584, 8.23, 18.875], [8.929, 8.344, 17.37], [0.361, 4.215, 23.468], [5.612, 9.779, 21.655], [2.051, 1.791, 19.321], [5.541, 1.983, 19.234], [5.489, 7.204, 19.425], [5.314, 6.948, 16.191], [7.249, 4.592, 18.234], [7.176, 6.225, 15.62], [0.364, 7.025, 23.411], [3.865, 1.775, 23.417], [2.114, 4.528, 21.653], [9.154, 6.856, 15.838], [7.385, 9.691, 18.104], [9.116, 9.783, 21.651], [2.116, 1.802, 21.463], [9.117, 7.054, 21.457], [9.113, 3.062, 23.037], [0.364, 9.466, 23.469], [9.055, 1.939, 19.304], [7.361, 4.213, 23.464], [5.61, 1.8, 21.457], [7.365, 1.773, 23.408], [9.281, 7.129, 19.243], [2.137, 6.91, 19.36], [5.613, 7.051, 21.459], [7.466, 8.361, 19.551], [5.612, 3.063, 23.038], [9.113, 4.532, 21.65], [9.119, 1.803, 21.455], [0.363, 5.648, 21.942], [2.116, 7.05, 21.459], [7.364, 0.397, 21.942], [9.088, 5.739, 17.678], [3.864, 4.216, 23.47], [0.4, 6.285, 12.519], [7.362, 5.648, 21.942], [3.864, 0.398, 21.948], [0.342, 5.906, 19.862], [7.363, 0.603, 19.758], [9.87, 4.985, 15.081], [3.936, 5.899, 19.94], [3.934, 0.677, 19.78], [2.116, 9.777, 21.651], [9.115, 8.315, 23.039], [4.47, 5.181, 15.575], [3.863, 7.023, 23.414], [0.364, 1.774, 23.414], [5.611, 4.53, 21.648], [3.739, 8.306, 19.254], [7.364, 9.464, 23.468], [8.864, 0.617, 17.728], [2.476, 5.784, 17.79], [7.391, 5.879, 19.781], [1.26, 9.526, 15.7], [3.417, 0.827, 10.289], [7.392, 1.931, 16.189], [6.095, 5.141, 13.671], [7.308, 10.315, 15.462], [0.863, 6.942, 15.649], [0.254, 9.95, 17.562], [3.381, 8.083, 16.346], [5.814, 0.601, 17.719], [1.933, 3.838, 16.055], [3.626, 3.012, 18.762], [4.524, 8.28, 12.103], [5.502, 5.796, 17.926], [7.165, 0.429, 11.211], [3.928, 9.841, 17.789], [1.692, 5.343, 14.034], [2.136, 0.56, 17.808], [5.162, 7.437, 14.296], [9.13, 3.429, 13.736]]}, "notes_on_the_results": {"known_limit": "Where our DFT code holds a lanthanide's 4f shell in the core, it uses pslibrary's PAW files with an added f projector. That projector was set by agreement with VASP, so a repeat in VASP isn't wholly independent. "}, "run_times": ["melt and quench of 2 cells with the learned potential PET-MAD, 64 runs (162 atoms): 2,286 to 7,151 s each on 4 vCPUs (AMD EPYC, Intel Xeon).", "r²SCAN relaxation in our DFT code, 127 runs (162 atoms): 120 to 1,140 s each on 16 vCPUs (AMD EPYC, Intel Xeon).", "HSE06 single point in our DFT code, 4 runs (162 atoms): 818 to 1,476 s each on 16 vCPUs (Intel Xeon)."]}